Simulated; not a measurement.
{"formula": "BeS", "space_group": "P6_3mc", "property": "phonon spectrum", "method": {"name": "harmonic phonons by finite displacements in r²SCAN", "program": "The DFT code for the forces and phonopy 4.13 for the interpolation, with our own scripts for the force constants and sums", "known_error": "In our tests of r²SCAN on insulators without moments, the highest optical frequency at Γ, without any longitudinal shift, was typically 1.3% from the measured one (91 crystals) and the entropy at 298 K 1.2% (62), with nine in ten within about 6 and 4%, but one soft polar mode was 30% too low."}, "notes": ["The force constants are from frozen waves at 12 distinct wavevectors, on a superlattice that is at least 13 Å across.", "The LO–TO splitting is from Born charges and ε∞ found by perturbation theory with r²SCAN.", "The optical frequencies at Γ are without the shift of the longitudinal modes.", "The sums over the modes are given whether or not the crystal survives to each temperature, and leave out anharmonicity and thermal expansion.", "An instability between the calculated wavevectors could be missed, as could a weak one to a uniform strain.", "The Debye temperature is that of a Debye spectrum with the same mean frequency, and can lie far from the usual one, which rests on the sound waves.", "The dispersion's lines are in the reciprocal axes of the conventional cell, and run from Γ up to the wave that doubles the primitive cell. A point with * is interpolated, which is least sure for the lowest branches, and can make a real mode imaginary. At ζ = 0 the longitudinal modes have their shift for that direction.", "The remaining notes are on the crystal's structure and ground state.", "The gap in r²SCAN is typically 20 to 30% too narrow, by our tests."], "structure": {"cell": {"a": 3.434, "c": 5.661}, "sites": [["Be", "2b", "1/3", "2/3", 0], ["S", "2b", "1/3", "2/3", 0.374]], "relaxed_in": "r²SCAN", "starting_structure": "a calculated one from the Alexandria database"}, "values": {"has_imaginary_modes": false, "highest_frequency_cm-1": 671, "optical_frequencies_at_gamma_cm-1": [167, 167, 380, 531, 531, 556, 566, 566, 609], "highest_longitudinal_frequency_at_gamma_cm-1": 671, "frequencies_at_zone_boundary_cm-1": {"A": [125, 125, 125, 125, 263, 263, 548, 548, 548, 548, 645, 645], "M": [167, 225, 237, 298, 333, 354, 500, 512, 539, 544, 605, 618], "L": [209, 209, 220, 220, 372, 372, 512, 512, 519, 519, 645, 645]}, "dispersion_cm-1": {"(ζ, 0, 0)": {"ζ = 0": [0, 0, 0, 167, 167, 380, 531, 531, 556, 566, 609, 670], "ζ = 1/8*": [69, 71, 125, 182, 210, 374, 524, 535, 552, 562, 596, 665], "ζ = 1/4": [127, 136, 211, 230, 281, 355, 512, 523, 545, 551, 585, 655], "ζ = 3/8*": [159, 195, 232, 302, 313, 347, 503, 513, 539, 544, 591, 639], "ζ = 1/2": [167, 225, 237, 298, 333, 354, 500, 512, 539, 544, 605, 618]}, "(ζ, ζ, 0)": {"ζ = 0": [0, 0, 0, 167, 167, 380, 531, 531, 556, 566, 609, 670], "ζ = 1/6*": [155, 168, 229, 253, 285, 348, 512, 519, 540, 564, 577, 637], "ζ = 1/4": [220, 234, 279, 298, 308, 333, 508, 519, 531, 558, 566, 599], "ζ = 1/3*": [267, 267, 269, 316, 316, 320, 508, 523, 523, 555, 568, 568], "ζ = 1/2": [167, 225, 237, 298, 333, 354, 500, 512, 539, 544, 605, 618]}, "(0, 0, ζ)": {"ζ = 0": [0, 0, 0, 167, 167, 380, 531, 531, 566, 566, 609, 671], "ζ = 1/8*": [36, 36, 72, 164, 164, 372, 532, 532, 564, 564, 612, 669], "ζ = 1/4": [70, 70, 141, 157, 157, 348, 536, 536, 561, 561, 621, 664], "ζ = 3/8*": [100, 100, 144, 144, 206, 311, 542, 542, 555, 555, 633, 656], "ζ = 1/2": [125, 125, 125, 125, 263, 263, 548, 548, 548, 548, 645, 645]}}, "density_of_states": {"bin_width_cm-1": 40, "percent_of_modes": [0, 0, 1, 3, 8, 12, 8, 6, 9, 2, 0, 0, 14, 19, 5, 8, 4]}, "mean_frequency_cm-1": 404, "mean_frequency_by_element_cm-1": {"Be": 509, "S": 298}, "debye_temperature_of_the_mean_frequency_K": 775, "widest_gap_cm-1": 120, "branch_groups": [{"branches": 6, "range_cm-1": [0, 380], "kinetic_energy_percent": {"S": 85, "Be": 15}}, {"branches": 6, "range_cm-1": [500, 671], "kinetic_energy_percent": {"Be": 85, "S": 15}}], "zero_point_energy_meV_per_atom": 75.1, "vibrational_free_energy_meV_per_atom": {"50 K": 75, "100 K": 74, "200 K": 69, "298 K": 57, "600 K": -14, "1000 K": -163}, "vibrational_entropy_J_per_K_mol_atoms": {"50 K": 0.3, "100 K": 2.3, "200 K": 8.6, "298 K": 14.9, "600 K": 29.4, "1000 K": 41.5}, "isochoric_heat_capacity_J_per_K_mol_atoms": {"50 K": 1.1, "100 K": 5.3, "200 K": 13.3, "298 K": 18.0, "600 K": 22.8, "1000 K": 24.1}, "isochoric_specific_heat_at_298_K_J_per_g_K": 0.879, "mean_on_site_force_constant_N_per_m": {"Be": 147, "S": 197}, "rms_displacement_along_one_axis_at_298_K_Å": {"Be": 0.084, "S": 0.07}, "rms_displacement_along_one_axis_at_0_K_Å": {"Be": 0.065, "S": 0.046}, "rms_displacement_by_axis_at_298_K_Å": {"Be": {"c": 0.084, "perpendicular to c": 0.084}, "S": {"c": 0.069, "perpendicular to c": 0.07}}}, "measured": ["Measured on BeS (F-43m): heat capacity 17 J/(K·mol of atoms) (298 K).", "Measured on BeS (F-43m): heat capacity 34 J/(mol K) (298 K).", "Measured on BeS (cubic, F-43m): standard entropy 34 J/(mol K), or 17 J/(K·mol of atoms).", "Measured on BeS (F-43m): standard entropy 34 J/(mol K) (298 K).", "Measured on BeS (cubic, F-43m): standard entropy 17.5 J/(K·mol of atoms) (298 K)."], "ground_state": {"method": "r²SCAN", "program": "dft", "energy_above_hull_meV_per_atom": 8, "magnetic_order": "none"}, "notes_on_the_results": {"notes": ["The zone's boundary is listed only where a wave doubles the cell. The softest mode there has 80% of its kinetic energy on S and 20% on Be, and moves the atoms mostly perpendicular to c.", "The remaining notes are on the crystal's structure and ground state.", "The crystal lies 8 meV per atom above another structure of this formula, a measured one (COD 9008836) in space group F-43m."]}, "run_times": {"this_property": ["r²SCAN single point, 49 runs: from 6 s (4 atoms, 192 k-points) to 24 s (16 atoms, 48 k-points) on 4 vCPUs (AMD EPYC), summing to 11 min.", "r²SCAN DFPT permittivity and Born charges with their ground state (4 atoms, 196 k-points, further k-points of its own for the field's response): 12 s on 4 vCPUs (AMD EPYC).", "phonopy, phonon spectrum and thermal properties from given force constants (4 atoms): 2 s on 4 vCPUs (AMD EPYC).", "phonopy, phonon density of states from given force constants (4 atoms): 1 s on 4 vCPUs (AMD EPYC).", "phonopy, phonon dispersion from given force constants (4 atoms): 1 s on 4 vCPUs (AMD EPYC).", "Together these used 44 vCPU-minutes."]}}